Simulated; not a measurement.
{"title": "A matched pair for the selective deposition of Mo: MoOCl₄, with Hacac as the inhibitor, on W(110) and on SiO₂", "precursor": "MoOCl₄ [tetrachlorooxomolybdenum]", "inhibitor": "Hacac [acetylacetone (enol)]", "co-reactant": "H₂ [hydrogen]", "series": ["Selective deposition: each precursor, after Hacac [acetylacetone (enol)], on two surfaces. The first is bare W(110), and the second is amorphous SiO₂ with 4.1 OH per nm²", "Selective deposition: MoOCl₄ [tetrachlorooxomolybdenum], after each inhibitor, on two surfaces. The first is bare W(110), and the second is amorphous SiO₂ with 4.1 OH per nm²"], "method": "Plane-wave PAW DFT, on periodic slabs. Learned potentials quenched any glass and proposed the poses and paths, and r²SCAN+rVV10 refined the lowest, so it gives the structures, bond lengths and charges. The other functionals' energies are single points on those structures, with hybrids only where the slab has a gap. A lower pose or path may exist, and only a few sorts of first reaction were searched. On a layer those were up to three sorts at what is left of the surface, and one attack on the inhibitor.", "known_errors": "Such calculations failed our test of whether they predict a measured selectivity. A kinetic rule, which we fixed beforehand, turned their energies into a call of growth on one surface, on the other, or with no selectivity. It was right for 22 of 50 published cases (44%), where always saying “no selectivity” is right for 25. Of the 25 selective cases it got 6 and had 3 backwards, and it called 9 of the other 25 selective. Where all the functionals agreed it was right for 19 of 38. On 24 further cases it got 11, as does that same guess. This tests the slabs, the energies and that rule together, and says nothing of any one energy's accuracy. The simpler comparisons of rates that are given here weren't tested themselves, and neither they nor the methods' agreement should be read as a forecast of whether or where a film grows. Each surface is one small, ideal patch, which is taken to stay as it is. A rate is that of the most reactive site that was found, however scarce, so a face with few such sites can seem as reactive as one with many. Steps, grain boundaries, dirt, later reactions, the precursor's decomposition in the gas and the growth of nuclei are left out, so a ratio of first steps' rates isn't a film's selectivity. This method's transition states missed our check against measurements: r²SCAN+rVV10 put 18 of 19, mostly of small molecules on silicon and metals, lower against the gas than experiments do, and was off by 0.38 eV on average (76% of their mean size, or 3.7 decades in a rate at 250 °C), and rev-vdW-DF2 by 0.30 eV (59%). A second check judged r²SCAN+rVV10's mean errors by pass marks that we fixed beforehand. Its measurements are mostly of small molecules, and its desorptions mostly of weakly bound ones, near 200 K. The 55 free-energy barriers to desorption from metals were 22% off, mostly too high, which passes, but is no better than guessing one value for all (rev-vdW-DF2 was 30% off, mostly too low, and misses). Without Au and Ag r²SCAN+rVV10's error is 32%, which would miss. The 31 on bare oxides and graphite were 18% off, which passes (rev-vdW-DF2 was 29% off, and misses). The 20 prefactors of desorption were 1.5 decades off, mostly too high, which only just passes, but is no better than guessing one value for all. The 16 free-energy barriers to a first reaction on metals were 26% off, mostly too low, which misses (rev-vdW-DF2 was 26% off, mostly too low, and misses). The 14 free-energy barriers to a layer's decomposition on metals were 51% off, mostly too high, which misses, and is no better than guessing one value for all (rev-vdW-DF2 was 50% off, and misses). The worst was four times too high, in a perfect layer that left its fragments no free site, and 3 more layers gave no value. The 10 chances that a precursor reacts at a collision were 4.2 decades off, too high in 8, which misses, and is no better than guessing one value for all (rev-vdW-DF2 was 4.0 decades off, too high in 8, and misses). About half of those references are our estimates from the dose that saturates a face, whereas the calculation is for its best site. The 12 chances that H₂ or CH₄ reacts at a collision with a metal were 1.6 decades off, too high in 12, which passes (rev-vdW-DF2 was 1.0 decades off, too high in 10, and passes). The 43 full layers' densities were 27% off, which misses. On metals the outcome was right for 42 of 43 molecules that react on heating, and 18 of 27 that leave whole, which misses. Another 5 of its slowest cases hadn't ended. No rate was checked for a precursor of Mo, Ru or Hf, on a native oxide, or for any precursor on a layer. The SiO₂ slab isn't in its lowest form. The values here count from the slab as it was prepared, unless they say otherwise.", "definitions": "Energies are electronic ones, in eV, with no zero-point term. A binding energy, a top and a reaction energy count from the surface and the molecule apart, and are negative where they lie lower. A reaction's top is its highest saddle, or what stands in for one, and its products may lie higher still. Its barrier is that top above the whole molecule's bound state, as it's given. No barrier was searched between that state and the gas or a path's start, so the desorption barrier is taken as the binding's size. A reaction's values are those of the site where its path was followed, and its product may lie lower at another. A table of the fastest reaction's rates takes each method's own fastest at each temperature. But on a layer each reaction's way in from the gas was followed too, and gives the top where it's the harder step. A layer's loss counts from the intact layer, with any co-reactant apart. It's that of one of the better-held molecules, so a weaker one may go sooner, and the last ones later. A method that has no value for it is given r²SCAN+rVV10's in the fates. Those and the uptakes are a freshly dosed layer's, before any co-reactant. A star marks what is bound to the surface, and ·H a molecule or ligand that has taken up a hydrogen.", "rates": {"about": "Rates are by transition-state theory, from each named method's energies on r²SCAN+rVV10's structures, with a value for each temperature. The spread is the range of the methods' logarithms. rev-vdW-DF2 and optB88-vdW are close kin, so their agreement shows little. Gases are ideal, with their translation, rigid rotation, symmetry number and spin. Calculated vibrations are r²SCAN+rVV10's harmonic ones, of the whole molecule and of the surface's light atoms that it engages. A small imaginary one counts as real, and any under 50 cm⁻¹ is raised to that. Vibrations from the clean face are r²SCAN+rVV10's harmonic ones for the same sort of state without the inhibitor, so they leave out any entropy that crowding takes. Estimated vibrations come from a rule of ours, which turns a gas's rigid motions into soft vibrations and is fitted to calculated ones, so their prefactors are only typical ones. On 919 calculated states, most of them outside that fit, it misses the free energy's thermal part by 12% on average (about 13-fold in a rate at 280 °C), and by far more with bulky ligands, so it's shifted to match a like calculated state where there is one. Every site is taken to cover 0.2 nm², to match the calculated one, to ignore its neighbours and to trap each molecule that strikes it while it's empty. Desorption follows from that by detailed balance. “At once” marks a constant over kT/h, about 10¹³ s⁻¹, where this theory fails and no spread is given. A reaction's rate is how fast an unreacted site is converted for good, if that were its only reaction. A product can fall back until its by-product leaves, or until a further step uses it up, which is assumed to take a second. Only the time that a site spends unreacted is counted, so a rate can exceed that step's. A reaction with no barrier, whose product lies below the bound molecule, is taken straight from the gas, with no wait as that molecule, so its rate is an upper limit. A layer's group that leaves as a molecule counts as lost only once it's in the gas. An H atom that splits off an arriving molecule on a metal is assumed not to return. The rate includes the wait for a molecule, so it can't exceed the collisions, and methods that all reach that limit may still differ on the barrier. Tunnelling, other conformers and a weakly bound molecule's free gliding are left out, so the spread isn't the whole error. These are single steps on an ideal face, and not rates of growth.", "celsius": [250, 400, 550], "pressures_Pa": {"precursor": 10, "inhibitor": 100, "co-reactant": 100}}, "surfaces": {"W(110)": {"is": "bare W(110)", "work_function_eV": {"r²SCAN+rVV10": 4.99}}, "SiO₂": {"is": "amorphous SiO₂ with 4.1 OH per nm²", "note": "This is one patch of 1.5 nm² of one glass, whose sites differ from each other and from other patches'. It has strained small rings, and hollows about 5 Å deep.", "slab's_band_edges_from_the_vacuum_eV": {"r²SCAN+rVV10": {"highest_filled": -8.15, "lowest_empty": -1.93}, "HSE06-D3(BJ)": {"highest_filled": -9.09, "lowest_empty": -1.75}}}}, "precursor_on_the_clean_surfaces": {"W(110)": {"cell": "1.13 nm², 64 atoms before the gas, 3×3 k-points and 540 eV", "whole_molecule": "No adsorbed state in which it stays whole is given.", "fastest_reaction_by_r²SCAN+rVV10_at_400_C": {"equation": "MoOCl₄ → MoOCl₃* + Cl*", "doubts": ["Some of these results are doubtful; see the notes after them."], "sort": "scission of its Mo–Cl bond", "bader_charge_of_the_gas's_atoms_at_its_end_e": -2.04, "reaction_energy_eV": {"r²SCAN+rVV10": -7.3, "rev-vdW-DF2": -6.63, "optB88-vdW": -6.55, "spread": "0.75 eV (10%)"}, "vibrations": "calculated", "notes_on_the_results": {"doubts": ["No barrier was found on the path to its product, so its rate is an upper limit.", "Its reaction energy is that of a lower form of the product, to which no way was calculated."]}}, "log10_rate_of_the_fastest_reaction_per_site_per_second": {"r²SCAN+rVV10": [4.2, 4.1, 4.1], "rev-vdW-DF2": [4.2, 4.1, 4.1], "optB88-vdW": [4.2, 4.1, 4.1], "spread": [0.0, 0.0, 0.0]}, "other_reactions": [{"equation": "MoOCl₄ → MoCl₂* + O* + Cl* + Cl*, in which further bonds part too", "doubts": ["Some of these results are doubtful; see the notes after them."], "r²SCAN+rVV10": {"reaction_energy_eV": -8.72}, "notes_on_the_results": {"doubts": ["No path was found.", "Bonds other than its own changed too, and the energies include that.", "Its reaction energy is that of a lower form of the product, to which no way was calculated."]}}], "notes_on_the_results": {"doubts": ["No bound state of the whole molecule was found, as the poses that DFT relaxed reacted."]}}, "SiO₂": {"cell": "1.45 nm², 101 atoms before the gas, 1×1 k-points and 540 eV", "whole_molecule": {"held_by": "1 bond between its Mo and the face's O and 1 hydrogen bond between its Cl and the face's H", "shortest_distances_Å": {"its Mo to the face's O": 2.42, "its Cl to the face's H": 2.36}, "its_most_stretched_bond": "Mo–Cl, by 4%", "bader_charge_of_the_bound_molecule_e": -0.02, "binding_energy_eV": {"r²SCAN+rVV10": -0.96, "rev-vdW-DF2": -0.78, "optB88-vdW": -0.95, "HSE06-D3(BJ)": -0.97, "ωB97M-V": -0.99, "spread": "0.21 eV (22%)"}, "vibrations": "calculated", "desorption": {"log10_prefactor_per_second_at_400_C": 17.2, "log10_rate_constant_per_second": {"r²SCAN+rVV10": [9.2, 11.0, 12.1], "rev-vdW-DF2": [10.9, 12.3, 13.2], "optB88-vdW": [9.3, 11.0, 12.1], "HSE06-D3(BJ)": [9.0, 10.9, 12.0], "ωB97M-V": [8.9, 10.7, 11.9], "spread": [2.0, 1.6, 1.3]}}}, "fastest_reaction_by_r²SCAN+rVV10_at_400_C": {"equation": "O–H* + MoOCl₄ → O–MoOCl₃* + HCl", "doubts": ["Some of these results are doubtful; see the notes after them."], "sort": "exchange of its Cl with the face's O–H", "lengths_at_its_top_Å": {"O–Mo, forming": 3.18}, "barrier_eV": {"r²SCAN+rVV10": 0.66, "rev-vdW-DF2": 0.58, "optB88-vdW": 0.61, "HSE06-D3(BJ)": 0.63, "ωB97M-V": 0.68, "spread": "0.10 eV (15%)"}, "top_eV": {"r²SCAN+rVV10": -0.3, "rev-vdW-DF2": -0.2, "optB88-vdW": -0.33, "HSE06-D3(BJ)": -0.34, "ωB97M-V": -0.31, "spread": "0.14 eV (47%)"}, "reaction_energy_with_the_by_product_in_the_gas_eV": {"r²SCAN+rVV10": 0.03, "rev-vdW-DF2": 0.08, "optB88-vdW": -0.03, "HSE06-D3(BJ)": -0.04, "ωB97M-V": -0.06, "spread": "0.14 eV"}, "the_same_with_the_product_settled_to_a_lower_form_which_the_rates_do_not_use_eV": {"r²SCAN+rVV10": -0.5, "rev-vdW-DF2": -0.35, "optB88-vdW": -0.5, "HSE06-D3(BJ)": -0.54, "ωB97M-V": -0.63, "spread": "0.28 eV (56%)"}, "desorption_barrier_of_the_by_product_eV": {"r²SCAN+rVV10": 0.5, "rev-vdW-DF2": 0.4, "optB88-vdW": 0.44, "HSE06-D3(BJ)": 0.42, "ωB97M-V": 0.36, "spread": "0.14 eV (28%)"}, "vibrations": "calculated", "log10_prefactor_per_second_at_400_C": 13.0, "notes_on_the_results": {"doubts": ["Its top is that of an earlier step, on the one way that DFT traced back from its path's start, and another way might be lower."]}}, "log10_rate_of_the_fastest_reaction_per_site_per_second": {"r²SCAN+rVV10": [1.4, 1.0, 0.8], "rev-vdW-DF2": [0.5, 0.3, 0.2], "optB88-vdW": [1.8, 1.3, 1.0], "HSE06-D3(BJ)": [1.9, 1.4, 1.1], "ωB97M-V": [1.6, 1.1, 0.9], "spread": [1.4, 1.1, 0.9]}, "other_reactions": [{"equation": "O–H* + MoOCl₄ → O–MoCl₄(OH)*", "doubts": ["Some of these results are doubtful; see the notes after them."], "r²SCAN+rVV10": {"top_eV": -0.11, "reaction_energy_eV": -0.13}, "notes_on_the_results": {"doubts": ["At 400 °C its product mostly falls back.", "Its product is only a shoulder just past the saddle, and no settled form of it was found."]}}]}}, "inhibitor_on_the_clean_surfaces": {"W(110)": {"cell": "1.13 nm², 64 atoms before the gas, 3×3 k-points and 540 eV", "whole_molecule": {"held_by": "2 bonds between its O and the face's W and 6 bonds between its C and the face's W", "shortest_distances_Å": {"its O to the face's W": 2.01, "its C to the face's W": 2.2}, "its_most_stretched_bond": "C–O, by 11%", "bader_charge_of_the_bound_molecule_e": -1.36, "binding_energy_eV": {"r²SCAN+rVV10": -3.12, "rev-vdW-DF2": -2.61, "optB88-vdW": -2.42, "spread": "0.70 eV (22%)"}, "vibrations": "calculated", "desorption": {"log10_prefactor_per_second_at_400_C": 20.3, "log10_rate_constant_per_second": {"r²SCAN+rVV10": [-9.7, -2.9, 1.3], "rev-vdW-DF2": [-4.7, 0.9, 4.4], "optB88-vdW": [-2.9, 2.3, 5.6], "spread": [6.8, 5.2, 4.3]}}}, "fastest_reaction_by_r²SCAN+rVV10_at_400_C": {"equation": "Hacac → C₅H₇O₂* + H*, by C–H scission", "doubts": ["Some of these results are doubtful; see the notes after them."], "sort": "scission of one of its C–H bonds", "lengths_at_its_top_Å": {"C–H, parting": 1.46}, "bader_charge_of_the_gas's_atoms_at_its_end_e": -1.91, "barrier_eV": {"r²SCAN+rVV10": 0.19, "rev-vdW-DF2": 0.18, "optB88-vdW": 0.21, "spread": "0.03 eV (16%)"}, "vibrations": "calculated", "log10_prefactor_per_second_at_400_C": 13.3, "notes_on_the_results": {"doubts": ["Its reaction energy is that of a lower form of the product, to which no way was calculated."]}}, "log10_rate_of_the_fastest_reaction_per_site_per_second": {"r²SCAN+rVV10": [5.4, 5.3, 5.3], "rev-vdW-DF2": [5.4, 5.3, 5.3], "optB88-vdW": [5.4, 5.3, 5.3], "spread": [0.0, 0.0, 0.0]}, "other_reactions": [{"equation": "Hacac → acac* + H*, by O–H scission"}]}, "SiO₂": {"cell": "1.45 nm², 101 atoms before the gas, 1×1 k-points and 540 eV", "whole_molecule": {"held_by": "1 hydrogen bond between its O and the face's H", "shortest_distances_Å": {"its O to the face's H": 1.67}, "bader_charge_of_the_bound_molecule_e": 0.05, "binding_energy_eV": {"r²SCAN+rVV10": -1.15, "rev-vdW-DF2": -1.07, "optB88-vdW": -1.32, "HSE06-D3(BJ)": -1.18, "ωB97M-V": -1.15, "spread": "0.25 eV (22%)"}, "vibrations": "calculated", "desorption": {"log10_prefactor_per_second_at_400_C": 17.9, "log10_rate_constant_per_second": {"r²SCAN+rVV10": [7.9, 10.2, 11.5], "rev-vdW-DF2": [8.7, 10.8, 12.1], "optB88-vdW": [6.3, 8.9, 10.5], "HSE06-D3(BJ)": [7.6, 9.9, 11.4], "ωB97M-V": [7.9, 10.2, 11.6], "spread": [2.4, 1.9, 1.6]}}}, "fastest_reaction_by_r²SCAN+rVV10_at_400_C": {"equation": "OH* + Hacac → acac* + H₂O", "doubts": ["Some of these results are doubtful; see the notes after them."], "sort": "condensation of its O–H with the face's O–H group", "lengths_at_its_top_Å": {"O–H, parting": 1.37, "Si–O, parting": 1.82, "H–O, forming": 1.07, "Si–O, forming": 1.77}, "barrier_eV": {"r²SCAN+rVV10": 1.35, "rev-vdW-DF2": 1.36, "optB88-vdW": 1.5, "HSE06-D3(BJ)": 1.45, "ωB97M-V": 1.43, "spread": "0.15 eV (11%)"}, "desorption_barrier_of_the_by_product_eV": {"r²SCAN+rVV10": 0.53, "rev-vdW-DF2": 0.36, "optB88-vdW": 0.45, "HSE06-D3(BJ)": 0.33, "ωB97M-V": 0.49, "spread": "0.20 eV (38%)"}, "vibrations": "calculated", "log10_prefactor_per_second_at_400_C": 11.8, "notes_on_the_results": {"doubts": ["A stretch of its way has no located saddle, and a higher one may lie there."]}}, "log10_rate_of_the_fastest_reaction_per_site_per_second": {"r²SCAN+rVV10": [-3.6, -3.0, -2.6], "rev-vdW-DF2": [-4.6, -3.8, -3.2], "optB88-vdW": [-3.5, -2.9, -2.5], "HSE06-D3(BJ)": [-4.2, -3.5, -3.0], "ωB97M-V": [-4.0, -3.6, -3.1], "spread": [1.1, 0.9, 0.7]}, "other_reactions": [{"equation": "Hacac → acac* + H*, by O–H scission, opening one of the face's Si–O bonds", "notes_on_the_results": {"doubts": ["At 400 °C its product mostly falls back."]}}]}}, "inhibitor_layers": {"W(110)": {"form": "a layer of C₅H₇O₂ from Hacac, held by C–W and O–W bonds (Hacac → C₅H₇O₂* + ½ H₂)", "molecules_in_the_cell": 4, "molecules_per_nm2": 2.7, "height_Å": 4.1, "bonds_to_the_face": {"C–W": {"for_each_molecule": 4.0, "mean_Å": 2.34}, "O–W": {"for_each_molecule": 4.5, "mean_Å": 2.16}}, "share_of_the_face_hidden_from_above": 0.91, "widest_opening_from_above_Å": 1.3, "widest_opening_with_one_missing_Å": 5.1, "energy_of_adding_the_first_eV": {"r²SCAN+rVV10": -3.42, "rev-vdW-DF2": -3.03, "optB88-vdW": -3.04, "spread": "0.39 eV (11%)"}, "loss_by_H₂": {"equation": "C₅H₇O₂* + H₂ → Hacac + H*", "doubts": ["Some of these results are doubtful; see the notes after them."], "top_eV": {"r²SCAN+rVV10": 0.43, "rev-vdW-DF2": 0.52, "optB88-vdW": 0.63, "spread": "0.20 eV (47%)"}, "note": "In r²SCAN+rVV10 its top is crossed far faster than this, and the rate is set by the escape of what leaves.", "reaction_energy_with_the_by_product_adsorbed_eV": {"r²SCAN+rVV10": -0.29, "rev-vdW-DF2": -0.16, "optB88-vdW": -0.09, "spread": "0.20 eV (69%)"}, "reaction_energy_with_the_by_product_in_the_gas_eV": {"r²SCAN+rVV10": 2.28, "rev-vdW-DF2": 2.05, "optB88-vdW": 2.12, "spread": "0.23 eV (10%)"}, "vibrations": "calculated", "log10_rate_per_molecule_per_second": {"r²SCAN+rVV10": [-14.3, -7.2, -3.9], "rev-vdW-DF2": [-10.5, -5.3, -2.5], "optB88-vdW": [-10.8, -5.8, -2.9], "spread": [3.8, 1.9, 1.4]}, "notes_on_the_results": {"doubts": ["The layer is crowded, in that its weakest molecule gains 0.5 eV less than a lone one in r²SCAN+rVV10. Any one molecule's loss can relieve that, so a fast loss may only thin the layer."]}}}, "SiO₂": {"doubts": ["Some of these results are doubtful; see the notes after them."], "molecules_in_the_cell": 1, "molecules_per_nm2": 0.7, "height_Å": 4.3, "bonds_to_the_face": {"O–Si": {"for_each_molecule": 2.0, "mean_Å": 1.82}}, "hydrogen_bonds": {"the face's O–H to its O": {"for_each_molecule": 1.0, "mean_Å": 1.97}}, "share_of_the_face_hidden_from_above": 0.24, "widest_opening_from_above_Å": 8.0, "face's_protons_left_in_the_cell": {"O–H": 7}, "energy_of_adding_the_first_eV": {"r²SCAN+rVV10": -1.19, "rev-vdW-DF2": -1.0, "optB88-vdW": -1.19, "HSE06-D3(BJ)": -1.16, "ωB97M-V": -1.25, "spread": "0.25 eV (21%)"}, "notes_on_the_results": {"doubts": ["By r²SCAN+rVV10 this form wouldn't be taken up in 100 s at 100 Pa and then stay for a second, between 100 and 300 °C, so the layer may not form.", "The layer that we call full hides 24% of the face, not counting the face's own groups, and has an opening 8.0 Å wide. One more molecule can be added, and only our criterion on its energy stops the layer there."]}}}, "precursor_on_a_full_layer": {"W(110)": {"cell": "1.48 nm², with 140 atoms in the slab and its layer, 2×2 k-points and a cutoff of 540 eV", "doubts": ["Some of these results are doubtful; see the notes after them."], "not_searched": ["The clean face's reaction MoOCl₄ → MoCl₂* + O* + Cl* + Cl*, in which further bonds part too wasn't searched here.", "The products of scission of its Mo–Cl bond didn't keep their bonds as DFT relaxed them."], "whole_molecule": {"held_by": "the charge that it has traded with the surface, with no bond or hydrogen bond, going by distances", "shortest_distances_Å": {"its Mo to an inhibitor's H": 2.52}, "height_of_its_Mo_above_the_undisturbed_layer's_highest_heavy_atom_Å": 2.8, "bader_charge_of_the_bound_molecule_e": -0.85, "binding_energy_eV": {"r²SCAN+rVV10": -1.81, "rev-vdW-DF2": -1.42, "optB88-vdW": -1.69, "spread": "0.39 eV (22%)"}, "vibrations": "estimated", "desorption": {"log10_prefactor_per_second_at_400_C": 16.6, "log10_rate_constant_per_second": {"r²SCAN+rVV10": [0.5, 4.1, 6.4], "rev-vdW-DF2": [4.2, 7.0, 8.7], "optB88-vdW": [1.7, 5.0, 7.1], "spread": [3.7, 2.9, 2.3]}}}, "fastest_reaction_by_r²SCAN+rVV10_at_400_C": {"doubts": ["Some of these results are doubtful; see the notes after them."], "sort": "an attack at the O that anchors the inhibitor, with a ligand going to the face's W", "barrier_eV": {"r²SCAN+rVV10": 0.56, "rev-vdW-DF2": 0.7, "optB88-vdW": 0.75, "spread": "0.19 eV (34%)"}, "top_eV": {"r²SCAN+rVV10": -1.25, "rev-vdW-DF2": -0.73, "optB88-vdW": -0.94, "spread": "0.52 eV (42%)"}, "reaction_energy_eV": {"r²SCAN+rVV10": -1.58, "rev-vdW-DF2": -1.1, "optB88-vdW": -1.16, "spread": "0.48 eV (30%)"}, "vibrations": "estimated", "log10_prefactor_per_second_at_400_C": 11.8, "notes_on_the_results": {"doubts": ["A constrained structure stands in for its transition state, so its rate is rough. By r²SCAN+rVV10 at 400 °C its product mostly falls back, so its rate rests on the assumed further step, and would be higher if that is quicker.", "Its top is a structure with the precursor's bonds to the surface held as at the start of the learned potential's path, which was the highest point on its way in. That top, and so the barrier, are those of getting in between the inhibitors, and not of the change in bonds.", "Its other top is the higher in free energy by optB88-vdW, whose rate counts from that one.", "Other bonds changed too, or an inhibitor was pushed up, and the energies include that."]}}, "note_on_the_rates": "They take the molecule to wait as the bound ion, whose coverage isn't known. An empty site's rate, which is an upper limit, has a log10 of -3.0 at 400 °C in r²SCAN+rVV10.", "log10_rate_of_the_fastest_reaction_per_site_per_second": {"r²SCAN+rVV10": [-3.5, -3.3, -5.0], "rev-vdW-DF2": [-4.7, -6.6, -8.0], "optB88-vdW": [-6.4, -6.2, -7.6], "spread": [2.9, 3.3, 3.0]}, "notes_on_the_results": {"doubts": ["The bound precursor is partly or wholly an ion, with no bond to the face or the layer. Such ions repel, so this binding holds only for about one to a cell, and doesn't show that they would fill the sites. No hybrid checked that transfer of charge, which semilocal functionals tend to overstate."]}}, "SiO₂": "It wasn't calculated, since this layer isn't shown to stay at any of these temperatures, by any of the methods."}, "precursor_on_a_layer_with_one_molecule_missing": {"W(110)": {"cell": "1.48 nm², with 126 atoms in the slab and its layer, 2×2 k-points and a cutoff of 540 eV", "not_searched": ["No further reaction was searched, since in the learned potential the precursor reacts freely with the face itself."], "whole_molecule": {"held_by": "bonding of its O to the face's W, bonding of its Mo to the face's W and bonding of its Cl to the face's W", "shortest_distances_Å": {"its Mo to the face's W": 2.65, "its O to the face's W": 1.84}, "height_of_its_Mo_above_the_undisturbed_layer's_highest_heavy_atom_Å": -1.1, "bader_charge_of_the_bound_molecule_e": -2.15, "binding_energy_eV": {"r²SCAN+rVV10": -6.11, "rev-vdW-DF2": -5.42, "optB88-vdW": -5.43, "spread": "0.69 eV (11%)"}, "vibrations": "estimated", "desorption": {"log10_prefactor_per_second_at_400_C": 18.0, "log10_rate_constant_per_second": {"r²SCAN+rVV10": [-39.7, -26.8, -18.7], "rev-vdW-DF2": [-33.0, -21.6, -14.4], "optB88-vdW": [-33.1, -21.7, -14.5], "spread": [6.7, 5.2, 4.3]}}}, "fastest_reaction_by_r²SCAN+rVV10_at_400_C": {"equation": "MoOCl₄ → its products* (Mo–Cl parted)", "doubts": ["Some of these results are doubtful; see the notes after them."], "sort": "the reaction of a pose as DFT relaxed it", "reaction_energy_eV": {"r²SCAN+rVV10": -6.85, "rev-vdW-DF2": -6.11, "optB88-vdW": -6.07, "spread": "0.78 eV (11%)"}, "vibrations": "estimated", "notes_on_the_results": {"doubts": ["No barrier was found on the path to its product, so its rate is an upper limit.", "That nothing hinders its way from the gas is the learned potential's finding alone."]}}, "log10_rate_of_the_fastest_reaction_per_site_per_second": {"r²SCAN+rVV10": [4.2, 4.1, 4.1], "rev-vdW-DF2": [4.2, 4.1, 4.1], "optB88-vdW": [4.2, 4.1, 4.1], "spread": [0.0, 0.0, 0.0]}, "other_reactions": [{"equation": "MoOCl₄ → MoOCl₃* + Cl*, where the product has changes beyond this equation (1 more Cl parted from the Mo)", "doubts": ["Some of these results are doubtful; see the notes after them."], "r²SCAN+rVV10": {"top_eV": -5.16, "reaction_energy_eV": -6.28}, "notes_on_the_results": {"doubts": ["At 400 °C its product mostly falls back.", "Other bonds changed too, or an inhibitor was pushed up, and the energies include that."]}}]}, "SiO₂": "It wasn't calculated, since this layer isn't shown to stay at any of these temperatures, by any of the methods."}, "comparison": {"about": "These are calculated steps on ideal slabs, and no forecast of whether or where a film grows, even where the methods agree. A rule that we built on such steps called 22 of 50 published cases of selective deposition rightly (44%), where always saying “no selectivity” gets 25. What follows comes from the same states as the rates above. The precursor's uptake is how often an empty site gains it for at least a second. Where the bound molecule stays that long, every collision is assumed to count, less any that a calculated saddle before that state turns back. Otherwise it's the collisions times the chance of its likeliest reaction that leaves its central atom there. It has a range where a product can fall back or carry that atom off, or where the whole molecule, if it ignored its neighbours, would fill most sites but leaves within a second, as the further step that uses that state up takes a second or no time. Where r²SCAN+rVV10 has a by-product leave within that second, its calculated exit is the further step, and gives no range. By our own criterion the inhibitor stays where a lone molecule takes the layer's form within 100 s at 100 Pa, and then can't return to the gas within a second. A form that loses an H to a metal, or an acidic one to a bare metallic nitride's N or a metal's adsorbed O (whose hop to the metal is assumed), stays instead unless it's over 0.2 eV uphill in free energy, with that H adsorbed or gone as H₂ at 0.1 Pa, and always where we lack the H's energy. The layer is then taken to be complete, unless heat removes one of its molecules, or takes one over the top of a scission on a metal (other than a β hydrogen's), within a second, which may only thin it, and the precursor then has no rate. Nor has it where a form that wouldn't last crosses such a top, or loses one of two fragments other than H, sooner than it returns to the gas. Otherwise, where no form stays the surface is taken to be clean, though a few molecules may still break there, and where only another form does, whose layer wasn't calculated, the precursor has no rate. A layer is full by our own cut-off on what a further molecule gains, and a missing molecule's site is as it was before the inhibitor came. Further bonds, cross-links and reactions of a molecule's leftover ligands are left out, and only a few sorts of loss were searched. A form that has given off a by-product is assumed not to return, though on a hydroxylated oxide it might, by taking a neighbouring OH's proton.", "the_inhibitor's_fate": {"W(110)": {"note": "These leave out its decomposition, which has no calculated rate.", "r²SCAN+rVV10": ["stays unless it decomposes", "stays unless it decomposes", "stays unless it decomposes"], "rev-vdW-DF2": ["stays unless it decomposes", "stays unless it decomposes", "stays unless it decomposes"], "optB88-vdW": ["stays unless it decomposes", "stays unless it decomposes", "stays unless it decomposes"]}, "SiO₂": {"r²SCAN+rVV10": ["doesn't stay", "doesn't stay", "doesn't stay"], "rev-vdW-DF2": ["doesn't stay", "doesn't stay", "doesn't stay"], "optB88-vdW": ["doesn't stay", "doesn't stay", "doesn't stay"], "HSE06-D3(BJ)": ["doesn't stay", "doesn't stay", "doesn't stay"], "ωB97M-V": ["reacts too slowly to stay", "doesn't stay", "doesn't stay"]}}, "log10_of_the_precursor's_uptake_on_W(110)_over_that_on_SiO₂": {"without the inhibitor": {"r²SCAN+rVV10": [2.7, 3.1, 3.3], "rev-vdW-DF2": [3.6, 3.8, 3.8], "optB88-vdW": [2.4, 2.8, 3.0], "spread": [1.2, 1.0, 0.8]}}, "at_400_C": {"the inhibitor": "By r²SCAN+rVV10, on W(110) the inhibitor stays unless it decomposes, and on SiO₂ it doesn't stay. On W(110) the layer's form comes from scission of its O–H bond, but a lone molecule mostly reacts by scission of one of its C–H bonds, from which no way to that form was calculated. On W(110) no rate is given for the layer's loss by heat. On SiO₂ the inhibitor would react in about 10^3.0 s, so a longer dose or a slightly lower barrier would leave some of it.", "without the inhibitor": "By r²SCAN+rVV10, on W(110) the precursor is taken up by reacting (MoOCl₄ → MoOCl₃* + Cl*), at about 10^4 s⁻¹. On W(110) DFT didn't search for a barrier on the way to that path's start, so the rate may be too high. On SiO₂ the precursor is taken up by reacting (O–H* + MoOCl₄ → O–MoOCl₃* + HCl), at about 10^1 s⁻¹. On SiO₂ that reaction may have an easier way than the one that is given, so the rate may be too low. Its calculated uptake is at least tenfold faster on W(110) by all 3 methods. It's over 1 s⁻¹ on both by all 3 methods."}}, "run_times": {"about": "Measured hours of all the calculations that this pair draws on, most of which other records share. A card is a GPU.", "programs": ["dft", "dft", "PET-MAD-S 1.6.0", "simple-dftd3 1.7"], "r²SCAN+rVV10": {"core_hours": 1107.6, "card_hours": 0.22}, "rev-vdW-DF2": {"core_hours": 100.13}, "optB88-vdW": {"core_hours": 126.07}, "HSE06-D3(BJ)": {"core_hours": 1.21, "card_hours": 0.1}, "ωB97M-V": {"core_hours": 4.08, "card_hours": 0.21}, "searches, and other runs": {"core_hours": 430.18, "card_hours": 0.26}}}